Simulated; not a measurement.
{"formula": "LiNpTi2O8", "space_group": "C2/m", "property": "spin–orbit splittings at the band edges", "method": {"name": "r²SCAN with spin–orbit coupling", "program": "dft", "known_error": "In our tests on 11 semiconductors with no atom heavier than tellurium, r²SCAN's split-off energies were typically 5% under the measured ones (in Carrier and Wei, arXiv:cond-mat/0403409), while its gaps are usually too narrow, and its spin splittings have had only one test against measurement (Sakano et al., arXiv:1205.3005)."}, "notes": ["The bands, and so the gap, were made self-consistent with spin–orbit coupling, with no atom moved.", "The crystal has an inversion, which with time reversal keeps every level twofold, so no band's spins are split.", "Coordinates of k are in the reciprocal axes of the conventional cell.", "The remaining notes are on the crystal's structure and ground state.", "Where empty 5f levels set the gap, that in r²SCAN can be far narrower than a hybrid functional's, and we haven't tested it against measurement.", "With spin–orbit coupling a gap in r²SCAN is usually too narrow, so it needn't be nearer the real one than the gap without."], "structure": {"cell": {"a": 6.819, "b": 6.791, "c": 5.975, "beta": 92.11}, "sites": [["Li", "2a", 0, 0, 0], ["Np", "2c", 0, 0, 0.5], ["Ti", "4i", 0.4708, 0, 0.2297], ["O", "4g", 0, 0.3187, 0], ["O", "4h", 0, 0.311, 0.5], ["O", "4i", 0.1949, 0, 0.724], ["O", "4i", 0.2014, 0, 0.247]], "relaxed_in": "r²SCAN", "starting_structure": "a calculated one from the Alexandria database"}, "values": {"r²SCAN_gap_without_the_coupling_eV": 0.91, "r²SCAN_gap_with_the_coupling_eV": 0.73, "valence_top_at": "zone-boundary point k = (0, 0, 0.5)", "conduction_bottom_at": "Γ", "valence_spin_splitting_meV": 0, "valence_spin_splitting_coefficient_α_eV_Å": 0, "conduction_spin_splitting_meV": 0, "conduction_spin_splitting_coefficient_α_eV_Å": 0}, "ground_state": {"method": "r²SCAN", "program": "dft", "energy_above_hull_meV_per_atom": 79, "magnetic_order": "none"}, "notes_on_the_results": {"notes": ["Without the coupling, neither edge is a threefold level that lies clear of the other bands, so no split-off energy is given."]}, "run_times": {"this_property": ["r²SCAN+SOC single point with band energies (12 atoms, 108 k-points, with a search for the band edges over many further k-points): 56 s on 16 vCPUs (AMD EPYC)."]}}